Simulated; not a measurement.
{"material": "P6₃/mmc Ti₂InN(0001) on P4₂/mnm CrO₂(101)", "family": "joints between two conductors", "design": {"substrate": "CrO2", "film": "Ti2InN", "fit": 1}, "method": "One abrupt interface between two stoichiometric slabs in vacuum, at 0 K, with the film strained to the substrate. Indices are on the axes of each space group's standard setting. Each crystal was relaxed beforehand in r²SCAN+rVV10 in VASP. The learned potential PET-MAD ranked its faces and endings, and with D3 chose the arrangement, and but for magnetic metals and some other magnets set the film's thinning and inner displacements and each slab's far face, which DFT holds as they are. r²SCAN+rVV10 in our DFT code (PAW, 480 eV, dipole correction) relaxed up to 6 Å on each side of the interface, and the same atoms of each slab alone, for up to three pairs of endings. The values are those of the pair with the highest work of separation less the cost of its two cuts, which is the potential's less what the bare slabs gain in DFT.", "check_against_measurements": {"summary": "The works were compared with published values for 30 pairs. The 6 pairs of solid elements, whose values rest on estimated surface energies, were 0.27 J/m² off (root mean square), but the 24 of a metal on a carbide, nitride or boride, mostly measured as liquid drops and then raised by 28% (the median by which the solid metals' calculated surface energies exceed their liquids' measured surface tensions), were 1.3 J/m² too high on average, and their differences hardly beat predicting none (1.15 against 1.26 J/m²). The work functions of 41 faces, nearly all of elements, were 0.31 eV off, and 0.11 eV too low on average. Works between other compounds, and the distance, are unchecked. About a fifth of the library was added after this comparison: most of its magnets, ordered alloys and semimetals, every crystal of over 24 atoms, and those with Pr, Nd or a noble gas.", "properties": {"work of separation": {"bar": "missed, with an error in a change of 1.18 J/m², against a bar of 0.45 and 1.44 for predicting no change", "least_change_taken_as_resolved": "1.45 J/m²"}, "contact potential": {"bar": "missed, with an error in a change of 0.41 eV, against a bar of 0.30 and 0.82 for predicting no change", "least_change_taken_as_resolved": "0.45 eV"}}}, "warnings": ["r²SCAN often makes a magnetic metal's moments too large, as it may CrO₂'s.", "Nothing tests whether the two crystals would react, or whether this interface could be grown. Other faces, endings or oxygen contents can give very different values."], "caution": "Some of these results are doubtful; see the notes after them.", "substrate": {"formula": "CrO2", "space_group": "P4_2/mnm", "lattice_lengths_A": [4.406, 4.406, 2.914], "face": "(101)", "cells_in_the_ending": 1, "outer_planes_before_relaxing": "O₂, Cr₂ at 0.7 Å, O₂ at 1.5 Å, O₂ at 2.4 Å", "bare_work_function_eV": 5.98}, "film": {"formula": "Ti2InN", "space_group": "P6_3/mmc", "lattice_lengths_A": [3.065, 3.065, 13.999], "face": "(0001)", "cells_in_the_ending": 1, "outer_planes_before_relaxing": "Ti, N at 1.1 Å, Ti at 2.2 Å", "note": "The lattice lengths are the unstrained crystal's, and the bare levels the strained film's.", "bare_work_function_eV": 4.81}, "fit": "6 cells of Ti₂InN(0001) on 2 of CrO₂(101), with [1-100] along [10-1], in 46.6 Å² and 108 atoms; the film is strained by −0.5% and −4.2% in the plane and +1.6% along its normal", "values": {"work_of_separation_J_per_m2": 5.78, "shortest_distance_across_A": 1.92, "contact_potential_eV": -1.18}, "standard_errors": {}, "definitions": {"work_of_separation_J_per_m2": "The energy to part the interface into two relaxed slabs, with the film still strained.", "shortest_distance_across_A": "The shortest distance between an atom of the substrate and one of the film.", "contact_potential_eV": "The film's work function less the substrate's, on the bare faces that join."}, "search": ["the learned potential PET-MAD, with D3's dispersion, relaxed 32 placings of 2 pairs of endings, and has a work of separation of 4.60 J/m² for this one", "CrO₂ ends, before relaxing and in one cell of its face, in O₂, Cr₂ at 0.7 Å, O₂ at 1.5 Å, O₂ at 2.4 Å", "Ti₂InN ends, before relaxing and in one cell of its face, in Ti, N at 1.1 Å, Ti at 2.2 Å", "the potential has no spin, and was given V in place of Cr", "in the search, magnetic CrO₂ kept its bulk's structure throughout"], "other_endings": [], "bonding": "shortest distance across 1.92 Å (Ti–O, the film's atom first); contacts within 1.17 times their covalent radii and 0.7 Å of both atoms' shortest: Ti–O 30.1 per nm² at 1.92–2.22 Å, Ti–Cr 4.3 per nm² at 2.64–2.65 Å", "magnetism": ["bulk CrO₂ is ferromagnetic, with 2.3 µB on Cr and 2.0 µB for each formula unit, which came lowest from 7 collinear starts in VASP's r²SCAN before it was relaxed, by 91 meV for each magnetic atom; longer and non-collinear orders weren't tried, and the real crystal's may differ", "in our DFT code's spheres, which differ from VASP's, its magnetic atoms nearest the interface have 2.2 to 2.4 µB on Cr, against 1.7 µB on Cr at the bare face; inside the slab they have 1.9 µB on Cr", "with spins started as in the bulk, the joined cell has 46.7 µB, and its parts 40.0"], "moments_of_the_structures_atoms_bohr_magnetons": [-0.28, -0.28, 1.93, 1.93, -0.08, -0.08, -0.12, -0.12, 1.86, 1.86, -0.11, -0.11, -0.1, -0.1, 1.9, 1.9, -0.09, -0.09, -0.06, -0.06, 1.9, 1.9, -0.02, -0.05, 0.0, 0.0, 2.41, 2.41, 0.02, 0.03, -0.28, -0.28, 1.93, 1.93, -0.08, -0.08, -0.12, -0.12, 1.85, 1.85, -0.11, -0.11, -0.1, -0.1, 1.91, 1.91, -0.09, -0.09, -0.07, -0.07, 2.11, 2.11, -0.06, -0.02, -0.02, -0.02, 2.19, 2.19, 0.03, 0.02, 0.02, 0.02, -0.0, 0.0, -0.0, 0.01, 0.0, -0.05, 0.02, 0.02, -0.0, 0.0, -0.0, 0.0, 0.01, -0.03, 0.02, 0.02, -0.0, 0.0, -0.0, 0.02, 0.0, -0.03, 0.02, 0.02, -0.0, 0.0, -0.0, 0.02, 0.0, -0.01, 0.02, 0.02, -0.0, 0.0, -0.0, 0.0, 0.01, -0.05, 0.02, 0.02, -0.0, 0.0, -0.0, 0.01, 0.0, -0.01], "structure": {"cell_A": [[0.0, 5.283, 0.0], [-8.813, 0.0, 0.0], [0.0, 0.0, 38.4]], "symbols": "O O Cr Cr O O O O Cr Cr O O O O Cr Cr O O O O Cr Cr O O O O Cr Cr O O O O Cr Cr O O O O Cr Cr O O O O Cr Cr O O O O Cr Cr O O O O Cr Cr O O In Ti N Ti In Ti N Ti In Ti N Ti In Ti N Ti In Ti N Ti In Ti N Ti In Ti N Ti In Ti N Ti In Ti N Ti In Ti N Ti In Ti N Ti In Ti N Ti", "substrate_atoms": 60, "positions_from_the_learned_potential_A": [[-3.07, 0.04, 6.86], [-3.54, 2.68, 6.86], [-4.41, 1.15, 7.59], [-2.2, 3.79, 7.59], [-1.33, 2.26, 8.33], [-0.87, 4.9, 8.33], [-3.07, 3.71, 9.29], [-3.54, 1.07, 9.29], [-4.41, 4.82, 10.03], [-2.2, 2.18, 10.03], [-1.33, 0.65, 10.76], [-0.87, 3.29, 10.76], [-3.07, 2.1, 11.72], [-3.54, 4.74, 11.72], [-4.41, 3.22, 12.46], [-2.2, 0.57, 12.46], [-1.33, 4.33, 13.19], [-0.87, 1.69, 13.19], [-3.07, 0.5, 14.15], [-3.54, 3.14, 14.15], [-4.41, 1.61, 14.89], [-2.2, 4.25, 14.89], [-1.33, 2.72, 15.62], [-0.87, 0.08, 15.62], [-3.07, 4.17, 16.58], [-3.54, 1.53, 16.58], [-4.41, 0.0, 17.32], [-2.2, 2.64, 17.32], [-1.33, 1.11, 18.05], [-0.87, 3.75, 18.05], [-7.48, 0.04, 6.86], [-7.94, 2.68, 6.86], [0.0, 1.15, 7.59], [-6.61, 3.79, 7.59], [-5.74, 2.26, 8.33], [-5.28, 4.9, 8.33], [-7.48, 3.71, 9.29], [-7.94, 1.07, 9.29], [0.0, 4.82, 10.03], [-6.61, 2.18, 10.03], [-5.74, 0.65, 10.76], [-5.28, 3.29, 10.76], [-7.48, 2.1, 11.72], [-7.94, 4.74, 11.72], [0.0, 3.22, 12.46], [-6.61, 0.57, 12.46], [-5.74, 4.33, 13.19], [-5.28, 1.69, 13.19], [-7.48, 0.5, 14.15], [-7.94, 3.14, 14.15], [0.0, 1.61, 14.89], [-6.61, 4.25, 14.89], [-5.74, 2.72, 15.62], [-5.28, 0.08, 15.62], [-7.48, 4.17, 16.58], [-7.94, 1.53, 16.58], [0.0, 0.0, 17.32], [-6.61, 2.64, 17.32], [-5.74, 1.11, 18.05], [-5.28, 3.75, 18.05], [-4.04, 4.83, 31.54], [-5.5, 3.96, 29.06], [-4.04, 3.08, 27.93], [-4.03, 4.83, 26.78], [-5.5, 3.95, 24.41], [-4.01, 4.84, 22.02], [-4.02, 3.09, 20.86], [-5.53, 3.95, 19.84], [-6.98, 4.83, 31.54], [-8.44, 3.96, 29.06], [-6.97, 3.08, 27.93], [-6.97, 4.83, 26.78], [-8.44, 3.95, 24.41], [-6.98, 4.84, 22.05], [-6.98, 3.05, 20.96], [-8.44, 3.9, 19.72], [-5.51, 2.19, 31.54], [-6.97, 1.32, 29.06], [-5.5, 0.44, 27.93], [-5.5, 2.19, 26.78], [-6.97, 1.31, 24.41], [-5.48, 2.18, 22.03], [-5.5, 0.44, 20.91], [-6.98, 1.26, 19.72], [-1.1, 4.83, 31.54], [-2.57, 3.96, 29.06], [-1.1, 3.08, 27.93], [-1.1, 4.83, 26.78], [-2.56, 3.95, 24.41], [-1.12, 4.82, 22.03], [-1.11, 3.08, 20.9], [-2.51, 3.94, 19.67], [-8.45, 2.19, 31.54], [-1.1, 1.32, 29.06], [-8.44, 0.44, 27.93], [-8.44, 2.19, 26.78], [-1.1, 1.31, 24.41], [-8.44, 2.2, 22.05], [-8.44, 0.41, 20.96], [-1.08, 1.31, 19.84], [-2.57, 2.19, 31.54], [-4.04, 1.32, 29.06], [-2.57, 0.44, 27.93], [-2.57, 2.19, 26.78], [-4.03, 1.31, 24.41], [-2.59, 2.2, 22.02], [-2.59, 0.45, 20.85], [-4.09, 1.3, 19.68]], "relaxed_positions_A": [[-3.07, 0.04, 6.86], [-3.54, 2.68, 6.86], [-4.41, 1.15, 7.59], [-2.2, 3.79, 7.59], [-1.33, 2.26, 8.33], [-0.87, 4.9, 8.33], [-3.07, 3.71, 9.29], [-3.54, 1.07, 9.29], [-4.41, 4.82, 10.03], [-2.2, 2.18, 10.03], [-1.33, 0.65, 10.76], [-0.87, 3.29, 10.76], [-3.07, 2.1, 11.72], [-3.54, 4.74, 11.72], [-4.41, 3.22, 12.46], [-2.2, 0.57, 12.46], [-1.33, 4.35, 13.21], [-0.92, 1.71, 13.2], [-3.09, 0.49, 14.19], [-3.53, 3.13, 14.19], [-4.44, 1.55, 14.81], [-2.17, 4.19, 14.81], [-1.4, 2.78, 15.8], [-1.05, 0.03, 15.75], [-3.01, 4.21, 17.99], [-3.6, 1.56, 18.0], [-4.56, -0.02, 17.55], [-2.06, 2.62, 17.55], [-1.0, 0.7, 18.78], [0.27, 3.39, 18.73], [-7.48, 0.04, 6.86], [-7.94, 2.68, 6.86], [0.0, 1.15, 7.59], [-6.61, 3.79, 7.59], [-5.74, 2.26, 8.33], [-5.28, 4.9, 8.33], [-7.48, 3.71, 9.29], [-7.94, 1.07, 9.29], [0.0, 4.82, 10.03], [-6.61, 2.18, 10.03], [-5.74, 0.65, 10.76], [-5.28, 3.29, 10.76], [-7.48, 2.1, 11.72], [-7.94, 4.74, 11.72], [0.0, 3.22, 12.46], [-6.61, 0.57, 12.46], [-5.69, 4.36, 13.2], [-5.28, 1.71, 13.21], [-7.46, 0.45, 14.18], [-7.96, 3.1, 14.18], [-0.05, 1.57, 14.87], [-6.56, 4.21, 14.87], [-5.57, 2.67, 15.75], [-5.21, 0.13, 15.8], [-7.3, 4.08, 16.59], [-8.12, 1.43, 16.59], [0.12, -0.27, 17.17], [-6.73, 2.37, 17.17], [-6.87, 0.75, 18.72], [-5.61, 3.34, 18.79], [-4.05, 5.9, 31.74], [-5.51, 5.03, 29.27], [-4.04, 4.15, 28.13], [-4.04, 5.9, 26.98], [-5.51, 5.02, 24.61], [-4.02, 5.94, 22.15], [-4.06, 4.16, 20.97], [-5.59, 5.07, 19.98], [-6.99, 5.9, 31.74], [-8.45, 5.03, 29.27], [-6.98, 4.15, 28.13], [-6.98, 5.9, 26.98], [-8.45, 5.02, 24.61], [-6.97, 5.91, 22.24], [-7.01, 4.17, 21.14], [-8.46, 5.11, 19.97], [-5.52, 3.26, 31.74], [-6.98, 2.39, 29.27], [-5.51, 1.51, 28.13], [-5.51, 3.26, 26.98], [-6.98, 2.38, 24.61], [-5.48, 3.27, 22.2], [-5.47, 1.57, 21.02], [-6.97, 2.47, 19.97], [-1.11, 5.9, 31.74], [-2.58, 5.03, 29.27], [-1.11, 4.15, 28.13], [-1.11, 5.9, 26.98], [-2.57, 5.02, 24.61], [-1.13, 5.91, 22.2], [-1.14, 4.21, 21.03], [-2.62, 5.02, 19.69], [-8.46, 3.26, 31.74], [-1.11, 2.39, 29.27], [-8.45, 1.51, 28.13], [-8.45, 3.26, 26.98], [-1.1, 2.38, 24.61], [-8.46, 3.27, 22.24], [-8.42, 1.53, 21.14], [-1.02, 2.43, 19.98], [-2.58, 3.26, 31.74], [-4.04, 2.39, 29.27], [-2.58, 1.51, 28.13], [-2.58, 3.26, 26.98], [-4.04, 2.38, 24.61], [-2.59, 3.3, 22.15], [-2.56, 1.52, 20.97], [-4.0, 2.38, 19.69]], "largest_force_eV_per_A": 1.003}, "notes_on_the_results": {"known_limit": "The crystals have begun to react or mix, which the values include, where atoms have lost at least half of their shortest bonds to their own crystal and are bonded to the other: 4 O of CrO₂ (from Cr to Ti).", "warnings": ["The joined cell has rearranged, moving an atom of O in CrO₂ by 1.4 Å, and another search could end elsewhere.", "Relaxation hadn't settled in the joined cell (1.00 eV/Å)."]}, "run_times": ["structure search with the learned potential PET-MAD and D3 (108 atoms): 141 s on 16 vCPUs (AMD EPYC).", "r²SCAN+rVV10 relaxation of a slab in our DFT code, 4 runs (48 to 108 atoms): 35 to 4,389 s each on 16 vCPUs (AMD EPYC, Intel Xeon).", "r²SCAN+rVV10 relaxation of a slab in our DFT code (108 atoms): 5,112 s on 16 vCPUs (Intel Xeon).", "r²SCAN+rVV10 single point of a slab in our DFT code (108 atoms): 339 s on 60 vCPUs (AMD EPYC).", "r²SCAN+rVV10 single point of a slab in our DFT code, 2 runs (48 to 60 atoms): 80 to 127 s each on 16 vCPUs (AMD EPYC, Intel Xeon)."]}